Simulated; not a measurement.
{"formula": "LaNbO4", "space_group": "C2/c", "property": "relaxed structure and ground state", "method": {"name": "r²SCAN+D3", "program": "dft", "in_general": "The crystal is relaxed with density functional theory in a plane-wave PAW code, using r²SCAN+D3, with spin. That is r²SCAN, a meta-GGA functional, with the D3(BJ) correction for dispersion forces. DFT starts from a learned potential's guess (PET-MAD or PET-OMat) where that lies near the starting structure, and from the starting structure too where the guess goes far. A few collinear magnetic orders are tried wherever a moment survives, and the relaxation keeps the starting symmetry unless such an order lowers it. All this is at 0 K, for perfectly ordered crystals, without zero-point energy, spin–orbit coupling or a Hubbard U. D3 adds an attraction between pairs of atoms, whose strength goes by their elements and their numbers of neighbours. It is used with Becke–Johnson damping and without its three-body term. D4 has one, but its pair terms differ too, since they depend on charges and have other fitted numbers. In the binding between layers, chains or molecules, that difference outweighed the triples in about half of 38 crystals that we compared. For some elements the pairs' strength can change abruptly with the number of neighbours, which put steps of up to 75 meV per atom in the energies of their measured crystals as we scaled the cells. Such steps turned up with Cr, Mn, Fe, Co, Ni, Ge, Mo, Tc, Ru, Pd, In, Sn, W, Re, Tl and Pb, though seldom with some of them."}, "structure": {"cell": {"a": 7.338, "b": 11.49, "c": 5.202, "beta": 130.95}, "sites": [["La", "4e", 0, 0.1295, 0.25], ["Nb", "4e", 0, 0.6042, 0.25], ["O", "8f", 0.1497, 0.2949, 0.6614], ["O", "8f", 0.2365, 0.4673, 0.1846]], "relaxed_in": "r²SCAN+D3", "starting_structure": "a measured one from the Crystallography Open Database", "before_relaxation": {"space_group": "C2/c", "cell": {"a": 7.358, "b": 11.542, "c": 5.216, "beta": 130.93}, "sites": [["La", "4e", 0, 0.1294, 0.25], ["Nb", "4e", 0, 0.6037, 0.25], ["O", "8f", 0.1442, 0.2964, 0.6553], ["O", "8f", 0.2359, 0.4661, 0.1838]]}}, "values": {"volume_Å3_per_atom": 13.8, "density_g_per_cm3": 5.93, "formation_energy_eV_per_atom": -3.443, "band_gap_eV": 4.25, "least_direct_gap_eV": 4.39, "magnetic_order": "none"}, "measured": ["Measured at an unlisted temperature: a = 7.358 Å, b = 11.542 Å, c = 5.216 Å and β = 130.93° (Physica Status Solidi, Sectio A: Applied Research 50, 695, 1978; COD 1525401). The relaxed volume is 1.0% smaller. In the measured cell, the relaxed fractional coordinates put every atom within 0.04 Å of its measured place."], "notes_on_the_results": {"notes": ["Relaxed LaNbO₄: space group C2/c, 12 atoms in the primitive cell, 13.80 Å³ per atom, 5.93 g/cm³", "Neighbours: La has 8 O at 2.45 to 2.54 Å. Nb has 6 O (2 at 1.85, 2 at 1.91 and 2 at 2.53 Å). O1 has 1 Nb at 1.85 Å and 2 La at 2.45 and 2.51 Å. O2 has 2 Nb at 1.91 and 2.53 Å and 2 La at 2.48 and 2.54 Å. The shortest Nb–Nb distance is 3.54 Å, La–Nb 3.68 Å and La–La 3.92 Å.", "Formation energy: −3.443 eV per atom, from double hcp La (space group P6_3/mmc), bcc Nb (space group Im-3m) and O₂ molecules.", "Magnetism: no moments survive from a start with parallel spins.", "Band gap (r²SCAN+D3): 4.25 eV, indirect, from Γ to the zone-boundary point k = (0, 1, 0). The least direct gap is 4.39 eV, at the zone-boundary point k = (0, 1, 0). Here k is in the reciprocal axes of the conventional cell."]}, "run_times": {"this_calculation": ["r²SCAN+D3 single point, 2 runs (12 atoms): 8 s (224 k-points) and 10 s (60 k-points, spin-polarised) on 4 vCPUs.", "r²SCAN+D3 relaxation (12 atoms, 60 k-points, 7 steps): 13 s on 4 vCPUs (Intel Xeon).", "r²SCAN+D3 single point with band energies (12 atoms, 60 k-points, bands at 119 k-points): 5 s on 16 vCPUs (AMD EPYC).", "r²SCAN+D3 single point with band energies, 2 runs (12 atoms, 60 k-points): 7 s (bands at 30 k-points) and 10 s (bands at 32 k-points) on 4 vCPUs (Intel Xeon).", "s-dftd3, D3 dispersion energies at several volumes (12 atoms): 2 s on 4 vCPUs (AMD EPYC).", "Together these used 4.7 vCPU-minutes."]}}